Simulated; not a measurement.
{"formula": "SrCaMgSbAs", "space_group": "Cmc2_1", "property": "refractive index and optical absorption", "method": {"name": "r²SCAN+rVV10 by independent particles, moved to HSE06's gap, without excitons, local fields, phonons or spin–orbit coupling", "program": "dft", "known_error": "In our tests on 54 crystals with direct gaps over 1.2 eV, it missed the refractive index measured below the gap by 3% on average, while Abbe numbers were about a quarter too high, and absorption near the edge was often only half the measured."}, "notes": ["If p, d or f levels of Sb form a band edge, spin–orbit coupling mixes them, which can brighten a weak or forbidden transition, though not one that parity forbids, and can shrink the spread between polarisations.", "The onsets share the error of HSE06's gap. In our tests on 150 semiconductors to which it gave 1 to 4 eV, HSE06 missed the measured gap by 0.3 eV on average, and was up to about 1 eV too narrow in ionic ones.", "Coordinates of k are in the reciprocal axes of the conventional cell.", "The remaining notes are on the crystal's structure and ground state.", "The gap in r²SCAN+rVV10 is typically 20 to 30% too narrow, by our tests."], "caution": "Some of these results are doubtful; see the notes after them.", "structure": {"cell": {"a": 4.46, "b": 16.428, "c": 8.04}, "sites": [["Sr", "4a", 0, 0.0456, 0], ["Ca", "4a", 0, 0.2106, 0.3671], ["Mg", "4a", 0, 0.3988, 0.1557], ["Sb", "4a", 0, 0.432, 0.8004], ["As", "4a", 0, 0.1796, 0.7333]], "relaxed_in": "r²SCAN+rVV10", "starting_structure": "a calculated one from the Open Quantum Materials Database"}, "values": {"refractive_index_at_long_wavelengths": 2.9, "electronic_permittivity": 8.4, "refractive_index_at_589_nm": 3.54, "refractive_index_at_589_nm_by_polarisation": {"along a": 3.46, "along b": 3.6, "along c": 3.56}, "birefringence_at_long_wavelengths": 0.046, "birefringence_at_589_nm": 0.14, "abbe_number": null, "onset_of_direct_absorption_at_1_per_μm_eV": 1.69, "onset_above_band_gap_eV": 0.14, "onset_of_direct_absorption_at_10_per_μm_eV": 2.47, "direct_absorption_at_589_nm_per_μm": 6.2, "efficiency_of_an_ideal_solar_cell_0.5_μm_thick_by_direct_absorption_percent": 25.3}, "ground_state": {"method": "r²SCAN+rVV10", "program": "dft", "energy_above_hull_meV_per_atom": 41, "magnetic_order": "none"}, "notes_on_the_results": {"notes": ["Every transition is moved up by 0.26 eV, which makes the least direct gap 1.64 eV, as in HSE06. The band gap in HSE06 is 1.55 eV, and without phonons nothing is absorbed between the two.", "The transition across r²SCAN+rVV10's least direct gap, at the zone-boundary point k = (0, 1, 0), is weak: its Kane energy 2|p|²/m is 0.84 eV, as a mean over polarisations (2.5 along a, 0.00 along b and 0.00 along c). The first transition at that point whose mean Kane energy is 1 eV or more lies 1.16 eV higher.", "Some polarisation reaches 1 per μm at 1.64 eV, and at 1.95 eV all of them do, a spread of 0.31 eV. By axis, it is first reached at 1.64 eV along a, 1.83 eV along b and 1.95 eV along c.", "Up to 9 eV, the mean ε₂, smoothed by 0.1 eV, has a peak of 14 at 3.4 eV.", "Light of 589 nm lies above the direct gap, so the index there is the real part of a complex one, which we haven't tested and which can change fast with the wavelength. The mean index rises by 0.4729 from 656 to 486 nm, for an Abbe number of 5.4, which doesn't count, since the crystal absorbs at or near those wavelengths.", "Sunlight (AM1.5G) offers 27.3 mA/cm² above the band gap of 1.55 eV, of which a film 500 nm thick on a mirror, with no reflection at its front, absorbs 22.0 by direct transitions. With only the radiative loss of a perfect absorber with that gap, a film's efficiency would be 25.3%.", "Spin–orbit coupling, which is left out, narrows the least direct gap by 0.11 eV, and may move the onsets by as much."]}, "run_times": {"this_property": ["HSE06 single point with band energies (10 atoms, 48 k-points, bands at 1 k-point): 22 s on 16 vCPUs (AMD EPYC).", "r²SCAN+rVV10 single point with independent-particle optics (10 atoms, 60 k-points, 30-point k-mesh for the optics, 133 bands, k·p interpolation between the k-points): 65 s on 4 vCPUs (Intel Xeon).", "r²SCAN+rVV10 single point with independent-particle optics (10 atoms, 60 k-points, 1 k-point for the optics, 37 empty bands): 41 s on 4 vCPUs (Intel Xeon).", "Together these used 13 vCPU-minutes."]}}